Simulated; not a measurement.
{"formula": "ScAlO3", "space_group": "Pnma", "property": "thermal expansion", "method": {"name": "the quasi-harmonic approximation to first order (Grüneisen's relation), by finite displacements in r²SCAN", "program": "The DFT code for the forces and stresses, with our own scripts for the phonons and their sums", "known_error": "In our test of r²SCAN on 31 insulators without moments, mostly simple and all bonded in three dimensions, the mean coefficient near 300 K was typically 9% from the measured one, and nine in ten were within 20%, while the seven whose axes were compared, all uniaxial, were typically 1 × 10⁻⁶/K off along an axis and 4 at worst, which a crystal that expands more may exceed."}, "notes": ["The phonons are frozen waves at 4 special wavevectors, in supercells of up to 40 atoms, with the crystal pulled and pushed by up to 0.8%.", "The modes and the stiffness are kept as at 0 K, so above 300 K a real crystal's coefficient usually rises further than these do.", "The full quasi-harmonic approximation, which lets the crystal soften as it swells and here, as a simplification, takes each frequency as a straight line in the strain, tends to overshoot in insulators.", "The listed modes are at the volume of 0 K, and their Grüneisen parameters are for pressure from all sides. A single mode's is less sure than a group's, above all at a low frequency.", "Left out are defects, melting and other changes of phase, and any anharmonicity beyond the modes' shift with strain.", "A mean coefficient is over the directions, and at one temperature unless a range is named. The bulk moduli are Reuss's bound. Those at 0 and 300 K are the static lattice's at those temperatures' volumes, so they have only the softening that comes from swelling. The modes are grouped by frequency, and their Grüneisen parameters are weighted by heat capacity. Those, the thermal pressures and any compliances are at the volume of 0 K with zero-point motion, and the mean coefficient is the thermal pressure over three times the modulus there.", "Wavevectors q are in the reciprocal axes of the conventional cell.", "The remaining notes are on the crystal's structure and ground state.", "The gap in r²SCAN is typically 20 to 30% too narrow, by our tests."], "values": {"mean_linear_expansion_at_300_K_1e-6_per_K": 7.2, "expansion_by_axis_at_300_K_1e-6_per_K": {"a": 5.6, "b": 7.0, "c": 9.0}, "thermal_pressure_by_axis_at_300_K_MPa_per_K": {"a": 4.8, "b": 4.3, "c": 5.3}, "compliances_at_0_K_per_TPa": {"S11": 2.79, "S22": 4.28, "S33": 3.0, "S12": -1.17, "S13": -0.53, "S23": -1.06}, "mean_linear_expansion_by_temperature_1e-6_per_K": {"100 K": 1.9, "200 K": 5.2, "300 K": 7.2, "400 K": 8.2, "500 K": 8.8, "700 K": 9.4, "1000 K": 9.7, "1300 K": 9.9}, "mean_linear_expansion_from_300_to_1000_K_1e-6_per_K": 9.1, "fully_quasi_harmonic_expansion_at_300_K_1e-6_per_K": 7.4, "mean_gruneisen_parameter_at_300_K": 1.52, "mean_frequency_by_third_of_the_modes_cm-1": {"lowest": 237, "middle": 432, "highest": 620}, "gruneisen_parameter_by_third_of_the_modes": {"lowest": 1.6, "middle": 1.6, "highest": 1.4}, "part_of_mean_expansion_by_third_of_the_modes_1e-6_per_K": {"lowest": 3.2, "middle": 2.5, "highest": 1.5}, "thermal_pressure_at_300_K_MPa_per_K": 4.7, "zero_point_swelling_percent_of_volume": 0.9, "volume_at_300_K_Å3_per_atom": 9.4, "density_at_300_K_g_per_cm3": 4.24, "static_bulk_modulus_GPa": 226, "bulk_modulus_at_0_K_GPa": 219, "bulk_modulus_at_300_K_GPa": 217, "heat_capacity_at_constant_pressure_at_300_K_J_per_K_mol_atoms": 17.7, "specific_heat_at_300_K_J_per_g_K": 0.737, "calculated_wavevectors": [{"at": "q = (0, 1/2, 0)", "percent_of_zone": 25.0, "modes_as_cm-1_and_gruneisen_parameter": [[118, 1.3], [118, 1.3], [134, 1.6], [134, 1.6], [164, 2.6], [164, 2.6], [209, 1.98], [209, 1.98], [227, 1.81], [227, 1.81], [233, 1.82], [233, 1.82], [271, 1.56], [271, 1.56], [284, 1.83], [284, 1.83], [331, 1.53], [331, 1.53], [342, 1.62], [342, 1.62], [360, 1.4], [360, 1.4], [376, 1.48], [376, 1.48], [381, 1.19], [381, 1.19], [417, 0.89], [417, 0.89], [433, 1.25], [433, 1.25], [441, 1.23], [441, 1.23], [460, 1.93], [460, 1.93], [475, 1.93], [475, 1.93], [495, 1.82], [495, 1.82], [500, 1.64], [500, 1.64], [517, 1.43], [517, 1.43], [531, 2.17], [531, 2.17], [568, 1.05], [568, 1.05], [570, 1.1], [570, 1.1], [615, 1.02], [615, 1.02], [631, 1.59], [631, 1.59], [638, 1.22], [638, 1.22], [669, 1.29], [669, 1.29], [722, 1.28], [722, 1.28], [736, 1.32], [736, 1.32]]}, {"at": "q = (1/2, 1/2, 0)", "percent_of_zone": 25.0, "modes_as_cm-1_and_gruneisen_parameter": [[138, 2.1], [138, 2.1], [138, 2.1], [138, 2.1], [191, 1.59], [191, 1.59], [191, 1.59], [191, 1.59], [248, 1.35], [248, 1.35], [248, 1.35], [248, 1.35], [282, 1.57], [282, 1.57], [282, 1.57], [282, 1.57], [327, 1.65], [327, 1.65], [327, 1.65], [327, 1.65], [367, 1.54], [367, 1.54], [367, 1.54], [367, 1.54], [401, 1.13], [401, 1.13], [401, 1.13], [401, 1.13], [441, 1.54], [441, 1.54], [441, 1.54], [441, 1.54], [476, 1.73], [476, 1.73], [476, 1.73], [476, 1.73], [493, 1.49], [493, 1.49], [493, 1.49], [493, 1.49], [522, 1.46], [522, 1.46], [522, 1.46], [522, 1.46], [584, 1.6], [584, 1.6], [584, 1.6], [584, 1.6], [598, 1.42], [598, 1.42], [598, 1.42], [598, 1.42], [641, 1.06], [641, 1.06], [641, 1.06], [641, 1.06], [752, 1.26], [752, 1.26], [752, 1.26], [752, 1.26]]}, {"at": "q = (0, 1/2, 1/2)", "percent_of_zone": 25.0, "modes_as_cm-1_and_gruneisen_parameter": [[164, 1.9], [164, 1.9], [172, 1.41], [172, 1.41], [188, 2.15], [188, 2.15], [194, 0.69], [194, 0.69], [201, 1.74], [201, 1.74], [230, 1.34], [230, 1.34], [269, 1.8], [269, 1.8], [286, 1.95], [286, 1.95], [322, 1.4], [322, 1.4], [333, 1.5], [333, 1.5], [359, 1.75], [359, 1.75], [373, 1.66], [373, 1.66], [394, 1.22], [394, 1.22], [395, 1.16], [395, 1.16], [433, 1.52], [433, 1.52], [452, 1.55], [452, 1.55], [452, 1.35], [452, 1.35], [481, 1.1], [481, 1.1], [490, 2.32], [490, 2.32], [494, 1.53], [494, 1.53], [508, 1.51], [508, 1.51], [534, 2.5], [534, 2.5], [542, 1.09], [542, 1.09], [580, 1.82], [580, 1.82], [582, 1.52], [582, 1.52], [611, 1.21], [611, 1.21], [660, 0.97], [660, 0.97], [672, 1.11], [672, 1.11], [743, 1.21], [743, 1.21], [757, 1.16], [757, 1.16]]}, {"at": "q = (1/2, 1/2, 1/2)", "percent_of_zone": 25.0, "modes_as_cm-1_and_gruneisen_parameter": [[172, 1.61], [172, 1.61], [172, 1.61], [172, 1.61], [185, 1.48], [185, 1.48], [185, 1.48], [185, 1.48], [247, 1.06], [247, 1.06], [247, 1.06], [247, 1.06], [292, 1.36], [292, 1.36], [292, 1.36], [292, 1.36], [318, 1.13], [318, 1.13], [318, 1.13], [318, 1.13], [338, 1.63], [338, 1.63], [338, 1.63], [338, 1.63], [391, 1.44], [391, 1.44], [391, 1.44], [391, 1.44], [438, 1.58], [438, 1.58], [438, 1.58], [438, 1.58], [478, 1.59], [478, 1.59], [478, 1.59], [478, 1.59], [493, 2.52], [493, 2.52], [493, 2.52], [493, 2.52], [514, 1.34], [514, 1.34], [514, 1.34], [514, 1.34], [572, 1.32], [572, 1.32], [572, 1.32], [572, 1.32], [634, 1.53], [634, 1.53], [634, 1.53], [634, 1.53], [666, 0.89], [666, 0.89], [666, 0.89], [666, 0.89], [721, 1.25], [721, 1.25], [721, 1.25], [721, 1.25]]}]}, "measured": ["The measured bulk modulus is 218 GPa, from the unit cell's compression (quoted by Ardit, Journal of Physics and Chemistry of Solids, 2015).", "Measured: bulk modulus 232 GPa (orthorhombic perovskite, 298 K).", "Measured: bulk modulus 218 GPa (GdFeO3-type perovskite, isothermal, from high-pressure compression).", "Measured: density 4.28 g/cm³ (perovskite).", "Measured: linear thermal expansion coefficient 9 10⁻⁶/K (283 to 1373 K, high-temperature X-ray powder diffraction).", "Measured: volume 9.30 Å³/atom (diffraction).", "Measured: volume 9.30 Å³/atom (293 K, diffraction)."], "structure": {"cell": {"a": 5.223, "b": 7.211, "c": 4.929}, "sites": [["Sc", "4c", 0.0695, 0.25, 0.4784], ["Al", "4a", 0, 0, 0], ["O", "4c", 0.4555, 0.25, 0.6208], ["O", "8d", 0.1947, 0.5617, 0.6915]], "relaxed_in": "r²SCAN", "starting_structure": "a measured one from the Crystallography Open Database"}, "ground_state": {"method": "r²SCAN", "program": "dft", "energy_above_hull_meV_per_atom": 15, "magnetic_order": "none"}, "notes_on_the_results": {"notes": ["As a check, a set that samples the zone more coarsely (one special wavevector, in a supercell of 40 atoms) gives a mean coefficient of 7.3 × 10⁻⁶/K and a mean Grüneisen parameter of 1.55, both at 300 K. Along an axis the two sets' coefficients differ by up to 0.9 × 10⁻⁶/K. Both sets were chosen by the learned potentials PET-OMAD and PET-MAD, which give 8.2 and 7.6 × 10⁻⁶/K for the mean coefficient at 300 K, on structures that the potentials relaxed and DFT didn't.", "In the coarser set of wavevectors, the Grüneisen parameters of the groups of modes differ by up to 0.08, and their mean frequencies by up to 1%.", "No mode at these wavevectors has a negative Grüneisen parameter.", "In DFT the crystal has no imaginary mode at the wavevectors that were calculated for these numbers, near the volume that zero-point motion gives it. It is stable throughout the zone in the learned potentials PET-OMAD, PET-MAD and PET-OMat, on structures that the potentials relaxed and DFT didn't.", "A separate calculation of its harmonic spectrum, by frozen waves, found no imaginary mode at its own wavevectors."]}, "run_times": {"this_property": ["The learned potential PET-OMAD, relaxation, and quasi-harmonic phonons in supercells (20-atom unit cell): 4.5 min on 4 vCPUs (AMD EPYC).", "The learned potential PET-MAD, relaxation, and quasi-harmonic phonons in supercells (20-atom unit cell): 6.2 min on 4 vCPUs (AMD EPYC).", "The learned potential PET-OMat, relaxation, and quasi-harmonic phonons in supercells (20-atom unit cell): 7.5 min on 4 vCPUs (AMD EPYC).", "r²SCAN single point, 21 runs (20 atoms, 120 k-points): 6 to 31 s each on 4 vCPUs, summing to 5.5 min.", "r²SCAN single point, 9 runs (20 atoms, 120 k-points): 15 to 20 s each on 4 vCPUs (Intel Xeon), summing to 2.6 min.", "r²SCAN single point, 246 runs (40 atoms): from 11 s (30 k-points) to 32 s (36 k-points) on 16 vCPUs (Intel Xeon), summing to 75 min.", "Together these used 22 vCPU-hours."]}}